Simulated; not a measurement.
{"formula": "Bi2MgO6", "space_group": "P4_2/mnm", "property": "point defect", "of": {"defect": "Tm on Bi's site"}, "method": {"name": "HSE06 supercell at one k-point, with the atoms held where r²SCAN left them after a search in PBEsol, and corrected for its size, with the 4f electrons of Tm held in the core, as many as Tm³⁺ has", "program": "VASP 6.6.1, with our DFT code for the band gap and the permittivities, and pydefect 0.10.1 for the correction", "known_error": "This sort of defect wasn't checked systematically, but donors' levels deeper than 0.1 eV were 0.3 eV from measured ones on average, and anion vacancies' 0.5 eV; any level at which the 4f shell of Tm gains or loses an electron is missing, and so is any charge that needs one."}, "notes": ["Charges from 0 to −2 were calculated, in a supercell of 72 atoms whose images lie 9.7 Å apart. There, at one mean-value k-point, away from Γ, VASP relaxed nine defect structures with PBEsol, and then, with r²SCAN, the best at each charge that the defect held. A relaxation stops, often at its first step in the second functional, once it is predicted to gain under 4 meV more in the first or 8 meV in the second, and that gain is counted. One that runs out of steps may have up to 50 meV left. The size correction (after Kumagai and Oba) uses a static permittivity of 12.0 to 16.0 by axis, from our DFT code's perturbation theory with r²SCAN. That functional gives this crystal a direct gap of only 0.10 eV, so the permittivity is a rough one, from a coarse k-mesh that avoids the points of high symmetry.", "The 4f electrons of Tm are held in the core, so any band edge, level or trapping that they would bring is left out.", "Only the nearest neighbours are listed, so longer bonds may be left out.", "The remaining notes are on the crystal's structure and ground state.", "The ground state's two gaps alone don't show whether spin–orbit coupling has inverted the bands."], "caution": "Some of these results are doubtful; see the notes after them.", "values": {"host_band_gap_eV": 1.04, "stable_charges": [0, -1], "further_charges_may_be_stable": true, "transition_levels": [{"charges": "0/-1", "above_valence_band_eV": null, "below_conduction_band_eV": null}]}, "structure": {"cell": {"a": 4.843, "c": 9.762}, "sites": [["Bi", "4e", 0, 0, 0.333], ["Mg", "2a", 0, 0, 0], ["O", "4f", 0.3035, 0.3035, 0], ["O", "8j", 0.3075, 0.3075, 0.3344]], "relaxed_in": "r²SCAN", "starting_structure": "a calculated one from the Materials Project"}, "ground_state": {"method": "r²SCAN", "program": "our DFT code", "energy_above_hull_meV_per_atom": 14, "magnetic_order": "none"}, "notes_on_the_results": {"notes": ["VASP then ran HSE06 on four of the defect's structures and on the perfect cell, with the atoms held. Those are the states that were stable in r²SCAN or might become so, and the hybrid hasn't tested any other charge. The valence-band top is the perfect cell's highest level, moved by r²SCAN's step from its k-point to the true top, and the gap of 1.0 eV is HSE06's by our DFT code. These values leave out spin–orbit coupling, which widens the ground state's gap by 0.04 eV.", "As the Fermi level rises through the gap, the defect's charge goes from 0 to −1. (0/−1) isn't settled: at a charge of 0, a further hole may well be held like the one before it, but this method can't show by how much. It isn't known whether the defect can turn positive.", "Counting from the valence-band top, the study from r²SCAN's energies, in the same gap, has (0/−1) not settled.", "At a charge of −1, with one unpaired electron and 80% of the atoms' spin on one O, it has 6 O at 2.13 to 2.34 Å, where Bi had 6 O at 2.11 Å.", "At a charge of −1, HSE06 leaves a force of 1.6 eV/Å, net of any in the perfect cell, on an atom, so that state might gain up to some tenths of an eV by relaxing.", "These further numbers aren't settled. By HSE06's own states, at 0, −1 and −2, (0/−1) lies 0.50 eV inside the valence band. The energy of so spread a hole depends on the cell. At its one k-point, the perfect crystal's highest filled level lies 0.14 eV below the valence-band top, and the hole gains up to 0.14 eV by exchange with itself.", "The closed shell at a charge of −2 didn't come out stable, but may be, since in r²SCAN the size correction and the valence-band top's move to HSE06's come to over two thirds of its level's height.", "In r²SCAN the crystal's bands meet or nearly do, so its step to the valence-band top is rough.", "The remaining notes are on the crystal's structure and ground state.", "In r²SCAN, a gap as narrow as this crystal's is often half the real one, or less."]}, "run_times": {"this_property": ["Our DFT code, HSE06 single point (18 atoms, 64 k-points): 32 s on 16 vCPUs (AMD EPYC).", "Our DFT code, r²SCAN single point with band energies (18 atoms, 72 k-points, bands at 4 k-points): 19 s on 4 vCPUs (Intel Xeon).", "Our DFT code, r²SCAN DFPT permittivity and Born charges with their ground state (18 atoms, 75 k-points): 2.5 min on 16 vCPUs (AMD EPYC).", "Our DFT code, r²SCAN DFPT Γ-point phonons with their ground state (18 atoms, 75 k-points): 15 min on 16 vCPUs (AMD EPYC).", "pydefect, finite-size charge corrections, 16 runs: 2 to 4 s each on 4 vCPUs (AMD EPYC), summing to 45 s.", "Its runs, timed or not, include those on the perfect crystal, and the semilocal search for the defect's structures."]}}